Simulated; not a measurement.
{"formula": "Ca5Sn3", "space_group": "I4/mcm", "property": "optical response and colour of a metal", "method": {"name": "r²SCAN", "program": "dft", "known_error": "In our tests on 21 metals, its reflectance near 633 nm missed the measured one by 4 percentage points in the median, but by 19 to 28 in copper, TiN and AuAl₂, and in an earlier test by 38 in VN."}, "notes": ["The spectrum is that of independent particles, without local fields or spin–orbit coupling. The free electrons' damping isn't calculated, but taken as 0.1 eV. The transitions between bands are smeared by 0.1 eV, and their lifetimes, which would smooth peaks and dips, are left out.", "A reflectance is a flat surface's at normal incidence, and the colour is that of its mirror reflection in daylight. They and ε are means over polarisations. The film is free-standing and has that mean ε, and the sunlight is AM1.5G. The sphere is far smaller than the wavelength, and a value for a range is a mean over photon energy."], "caution": "Some of these results are doubtful; see the notes after them.", "structure": {"cell": {"a": 8.137, "c": 15.474}, "sites": [["Ca", "4c", 0, 0, 0], ["Ca", "16l", 0.1773, 0.6773, 0.141], ["Sn", "4a", 0, 0, 0.25], ["Sn", "8h", 0.3757, 0.8757, 0]], "relaxed_in": "r²SCAN", "starting_structure": "a calculated one from the Materials Project"}, "values": {"unscreened_plasma_energy_of_free_electrons_eV": null, "polarisation_of_plasmon_and_onset": "none, as they are those of the mean ε", "lowest_plasmon_eV": null, "interband_onset_eV": null, "reflectance_percent": {"450 nm": 52, "550 nm": 57, "633 nm": 52, "650 nm": 51}, "permittivity_at_633_nm": {"ε1": 16, "ε2": 23}, "interband_ε2": {"0.5 eV": 5.5, "0.75 eV": 4.5, "1 eV": 6.2, "1.25 eV": 9.4, "1.5 eV": 12, "2 eV": 25, "3 eV": 9.3, "5 eV": 5.7}, "colour_CIELAB": {"L*": 79, "a*": -4, "b*": 3, "C*": 5}, "sunlight_absorbed_by_an_opaque_piece_percent": 53, "daylight_through_a_10_nm_film_percent": 18, "width_of_hyperbolic_range_eV": 0.0, "absorption_of_a_small_sphere_in_water_um2_per_um3": {"400 to 700 nm": 17, "700 to 1350 nm": 2.5}, "mean_interband_ε2_from_800_to_2500_nm": 7.3}, "ground_state": {"method": "r²SCAN", "program": "dft", "energy_above_hull_meV_per_atom": 6, "magnetic_order": "none"}, "notes_on_the_results": {"notes": ["In this method it is a semimetal, whose few free carriers depend on how the Fermi level is smeared. Their plasma energy comes out about 1.0 eV (1.0 across c and 0.9 along c), which is too rough to count as a value, and the plasmon gets none either.", "Up to 8 eV, the mean ε₂ of the transitions between bands has a local peak of 27 at 2.1 eV. It is already over 1 at 0.3 eV, the lowest energy that is looked at, so no onset is given.", "At 633 nm, depending on the polarisation, it reflects 54% across c and 49% along c, a contrast of 5 points.", "The absorption of a small sphere of it in water has no strong, clear peak between 0.5 and 5 eV, but rises to 84 μm² per μm³ by 5 eV. The sphere's plasmon needs ε₁ near −3.5 and a small ε₂.", "The remaining notes are on the crystal's structure and ground state.", "Learned potentials relaxed some other structures of this formula and put them higher, and DFT didn't calculate them, so one may still be lower."]}, "run_times": {"this_property": ["r²SCAN single point with independent-particle optics (16 atoms, 147 k-points, 280 bands, k·p interpolation between the k-points): 3.6 min on 4 vCPUs (AMD EPYC)."]}}